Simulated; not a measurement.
{"formula": "Sc2PtAl3", "space_group": "R-3m", "property": "electric field gradients and quadrupole couplings", "method": {"name": "r²SCAN", "program": "dft", "known_error": "These runs use's own PAW data, which differ from the ground state's."}, "notes": ["The gradients are for atoms at rest. Vzz is the tensor's principal value of largest size. A coupling is the size of eQVzz/h, for the isotope's tabulated quadrupole moment Q (Stone, IAEA, INDC(NDS)-0833, 2021).", "Spin–orbit coupling is left out, which can move the gradients at and beside Pt. In our tests it moved some heavy elements' by next to nothing, and Bi's in Bi₂Se₃ by over half.", "We haven't compared a gradient at Pt with measurement, so the known error doesn't cover it."], "caution": "Some of these results are doubtful; see the notes after them.", "values": {"sites": {"Sc": {"Vzz_1e21_V_per_m2": -0.05, "asymmetry": 0.0, "isotope": "45Sc", "quadrupole_coupling_size_MHz": 0.278, "highest_NQR_line_MHz": 0.06}, "Pt": {"Vzz_1e21_V_per_m2": 6.69, "asymmetry": 0.0, "Vzz_axis": "along c"}, "Al": {"Vzz_1e21_V_per_m2": -0.93, "asymmetry": 0.54, "isotope": "27Al", "quadrupole_coupling_size_MHz": 3.3, "highest_NQR_line_MHz": 0.942}}}, "structure": {"cell": {"a": 5.311, "c": 12.735}, "sites": [["Sc", "6c", 0, 0, 0.3742], ["Pt", "3a", 0, 0, 0], ["Al", "9d", 0.5, 0, 0.5]], "relaxed_in": "r²SCAN", "starting_structure": "a calculated one from the Alexandria database"}, "ground_state": {"method": "r²SCAN", "program": "dft", "energy_above_hull_meV_per_atom": 18, "magnetic_order": "none", "kind_of_order_is_decided_in_this_method": false}, "notes_on_the_results": {"notes": ["By Löwdin's projections in the DFT code, Pt's d orbitals hold 9.01 electrons, and dxy + dx²−y² − (dxz + dyz)/2 − dz² is +0.03, with z along the axis of Vzz. These counts move charge from anions to cations, so they compare only between sites with like neighbours, and to about 0.03 electron. A positive imbalance makes Vzz more positive, but uneven p orbitals, which aren't counted, often outweigh it.", "The gradient at Pt is what is left of large parts that cancel.", "At Sc and Al, a coarser mesh of k-points may change the gradient by up to a quarter, or by 0.04 × 10²¹ V/m² where it is small.", "The remaining notes are on the crystal's structure and ground state.", "The crystal lies 18 meV per atom above another structure of this formula, one from OQMD in space group P6_3/mmc.", "The magnetic order is undecided, since the lowest states are too close to rank with confidence."]}, "run_times": {"this_property": ["r²SCAN single point with electric field gradients (6 atoms, 16×16×16 k-mesh): 34 s on 4 vCPUs (Intel Xeon).", "r²SCAN single point with electric field gradients on a coarser k-mesh as a check (6 atoms, 12×12×12 k-mesh): 15 s on 4 vCPUs (Intel Xeon).", "r²SCAN single point (6 atoms, 1,024 k-points): 14 s on 4 vCPUs (Intel Xeon).", "Together these used 4.2 vCPU-minutes."]}}